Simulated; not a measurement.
{"formula": "Cu2AsO4", "space_group": "I4_1/amd", "property": "magnetic ground state among collinear orders", "method": {"name": "r²SCAN+U (U = 3 eV on Cu)", "program": "dft", "known_error": "It can choose the wrong order, or give one to a crystal that really has none, and on three antiferromagnets of divalent Cu in our tests, r²SCAN with a U made the strongest coupling 1.3 to 1.9 times the measured one. Its competing phases and elements may have used any of our builds. Put on one zero, their energies agreed within 0.13 meV per atom in nine of ten, but about one magnetic run in fifty ended in another state."}, "notes": ["The moments are spins alone, and a site's is that within a sphere whose radius is about 0.4 of its atom's shortest bond."], "caution": "Some of these results are doubtful; see the notes after them.", "values": {"magnetic_order": "ferromagnetic", "kind_of_order_is_decided_in_this_method": false, "net_moment_μB_per_formula_unit": 1.0, "magnetisation_T": 0.15, "site_moments_μB": {"Cu": 0.38, "O": 0.06}, "spin_polarisation_at_fermi_level_percent": -100, "whole_band_gap_of_the_insulating_spin_eV": 1.46, "list_of_orders": [{"order": "parallel spins", "energy_meV_per_magnetic_atom": 0}, {"order": "spins opposed in none of the Cu–Cu pairs at 2.83 Å, half at 3.14 Å and all at 5.62 Å", "energy_meV_per_magnetic_atom": 0.9}, {"order": "spins opposed in none of the Cu–Cu pairs at 2.83 Å, all at 3.14 Å and none at 5.62 Å", "energy_meV_per_magnetic_atom": 1.1}, {"order": "spins opposed in half of the Cu–Cu pairs at 2.83 Å, half at 3.14 Å and half at 5.62 Å", "energy_meV_per_magnetic_atom": 6.0}, {"order": "spins opposed in all of the Cu–Cu pairs at 2.83 Å, half at 3.14 Å and none at 5.62 Å", "energy_meV_per_magnetic_atom": 12.0}]}, "structure": {"origin_choice": 2, "cell": {"a": 5.662, "c": 9.699}, "sites": [["Cu", "8c", 0, 0, 0], ["As", "4b", 0, 0.25, 0.375], ["O", "16h", 0, -0.0023, 0.7257]], "relaxed_in": "r²SCAN+U (U = 3 eV on Cu)", "starting_structure": "a calculated one from the Open Quantum Materials Database"}, "ground_state": {"method": "r²SCAN+U", "program": "dft", "energy_above_hull_meV_per_atom": 59}, "notes_on_the_results": {"notes": ["By their coarse meshes of k-points, the list's energies can be several meV off.", "The polarisation is averaged over about 0.1 eV, and is negative since it favours the minority spin.", "Another structure of this formula, one built by analogy with a form of Cu₂PO₄, in space group P-1, lies 31 meV per atom below the crystal.", "The magnetic order is undecided, since the lowest states are too close to rank with confidence. One of them has opposed spins and no net moment, and the values are for another.", "This is the lowest state found from 15 collinear starts. The list's distances and energies, per Cu, are from rougher runs with fewer k-points, on the structure relaxed from parallel spins. The list leaves out further states, from +12.0 up.", "The electrons with a U may settle in several states, and this is the lowest that a search found in this cell.", "It is a half-metal, with its gap in the majority spin.", "The crystal comes out as a metal with its U, which suits insulators: a U favours moments, and an order of charges or orbitals that would open a gap can be missed."]}}